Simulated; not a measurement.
{"formula": "Sc3Ir2PdSn3", "space_group": "P-62m", "property": "relaxed structure and formation energy", "method": {"name": "r²SCAN", "program": "dft", "known_error": "On alloys and other crystals with few anions or none in our tests, it missed measured formation enthalpies by 0.05 eV per atom and volumes by 1.5% on average. Its competing phases and elements may have used any of our builds. Put on one zero, their energies agreed within 0.13 meV per atom in nine of ten, but about one magnetic run in fifty ended in another state."}, "notes": ["A learned potential took the relaxation's first steps, and DFT finished it. No distortion of lower symmetry was looked for, except any that an order of spins or orbitals brings, so the crystal may be unstable against one.", "The values with spin–orbit coupling rest on a further run, with no atom moved. All the others leave it out.", "The hull is built from a list of measured and predicted phases of these elements, in the same method. Most of those were relaxed by a learned potential and then loosely by DFT, which in a few left the potential's cell as it was.", "In our tests the cohesive energies of 22 transition metals missed by 0.4 eV per atom on average, and a compound carries its elements' errors in proportion.", "The states at the Fermi level are averaged over about 0.1 eV.", "Our list of phases has no other structure of this formula, so none was compared.", "r²SCAN puts grey tin, the reference for Sn, about 0.1 eV per atom too far below white tin, the metal (against the real difference in Mehl et al., arXiv:2010.07168). So a metal's formation energy can be about 0.1 eV too high for each Sn atom, as our fit to measured intermetallics also finds, with a wide scatter. That changes its energy above the hull only where elemental Sn is a competing phase."], "structure": {"cell": {"a": 7.629, "c": 3.343}, "sites": [["Sc", "3f", 0.3922, 0, 0], ["Ir", "2d", "1/3", "2/3", 0.5], ["Pd", "1a", 0, 0, 0], ["Sn", "3g", 0.7175, 0, 0.5]], "relaxed_in": "r²SCAN", "before_relaxation": {"source": "a calculated one from the Open Quantum Materials Database", "space_group": "P-62m", "cell": {"a": 7.647, "c": 3.394}, "sites": [["Sc", "3f", 0.3946, 0, 0], ["Ir", "2d", "1/3", "2/3", 0.5], ["Pd", "1a", 0, 0, 0], ["Sn", "3g", 0.7201, 0, 0.5]]}}, "values": {"formation_energy_eV_per_atom": -0.883, "energy_above_hull_meV_per_atom": 0, "cohesive_energy_eV_per_atom": 5.35, "band_gap_eV": 0.0, "states_at_fermi_level_per_eV_per_atom": 0.18, "unenhanced_sommerfeld_coefficient_mJ_per_K2_per_mol_of_atoms": 0.44, "density_g_per_cm3": 9.67, "volume_Å3_per_atom": 18.73, "magnetic_order": "none", "formation_energy_with_spin_orbit_eV_per_atom": -0.874, "band_gap_with_spin_orbit_eV": 0.0, "states_at_fermi_level_with_spin_orbit_per_eV_per_atom": 0.19, "dimensions_of_bonding": 3, "is_polar": false, "nearest_neighbours_Å": {"Pd–Sn": 2.73, "Ir–Sn": 2.76, "Sc–Ir": 2.88}, "neighbours": {"Sc": "4 Ir at 2.88 Å, 1 Pd at 2.99 Å, 6 Sn (2 at 2.99 and 4 at 3.15 Å) and 2 Sc at 3.34 Å", "Ir": "3 Sn at 2.76 Å, 6 Sc at 2.88 Å and 2 Ir at 3.34 Å", "Pd": "6 Sn at 2.73 Å and 3 Sc at 2.99 Å", "Sn": "2 Pd at 2.73 Å, 2 Ir at 2.76 Å, 6 Sc (2 at 2.99 and 4 at 3.15 Å) and 2 Sn at 3.34 Å"}, "shortest_distances_of_other_pairs_Å": {"Pd–Pd": 3.34}, "lowest_mixture_of_other_formulas": [{"formula": "ScIrSn", "space_group": "P-62m", "share_of_atoms": 0.667, "formation_energy_eV_per_atom": -0.862, "structure_is_by_analogy": true}, {"formula": "ScPdSn", "space_group": "P-62c", "share_of_atoms": 0.333, "formation_energy_eV_per_atom": -0.879, "structure_is_from": "the Materials Project"}], "energy_above_that_mixture_meV_per_atom": -15}, "notes_on_the_results": {"notes": ["The formation energy is relative to hcp Sc (ferromagnetic in r²SCAN, unlike the real metal; the moments lower that metal by about 40 meV per Sc atom), fcc Ir, fcc Pd (ferromagnetic in r²SCAN, unlike the real metal; the moments lower that metal by about 10 meV per Pd atom) and grey Sn.", "The relaxed crystal is itself among the listed phases, one from OQMD.", "No lower state came from starting with parallel spins."]}, "run_times": {"relaxation_and_ground_state": ["The learned potential PET-MAD, first guess at the structure, which DFT may not use (9 atoms): 11 s on 4 vCPUs (Intel Xeon).", "r²SCAN single point, 5 runs (9 atoms): from 12 s (63 k-points, spin-polarised) to 23 s (735 k-points) on 4 vCPUs (AMD EPYC), summing to 84 s.", "r²SCAN relaxation (9 atoms, 275 k-points, 4 steps): 19 s on 4 vCPUs (AMD EPYC).", "r²SCAN single point with band energies (9 atoms, 300 k-points, bands at 144 k-points): 19 s on 16 vCPUs (AMD EPYC).", "r²SCAN single point with density of states (9 atoms, 144 k-points, 1,152-point k-mesh for the density of states): 22 s on 4 vCPUs (AMD EPYC).", "r²SCAN+SOC single point with density of states (9 atoms, 144 k-points, 1,152-point k-mesh for the density of states): 24 s on 16 vCPUs (AMD EPYC).", "Together these used 21 vCPU-minutes."]}}